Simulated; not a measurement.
{"formula": "BaRu2Xe5F22", "space_group": "Fmmm", "property": "magnetic ordering temperature, exchange couplings and magnons", "method": {"name": "r²SCAN fit to collinear orders' energies, with a classical Monte Carlo", "program": "The DFT code and UppASD 6.0.2", "known_error": "On insulators in our tests, it came within a quarter of the measured ordering temperature for 8 of 17, and was mostly too high."}, "notes": ["These values belong to the calculated collinear order, which may well not be the real one, and another order would have others.", "The couplings are from the energies of collinear orders, with the relaxed crystal held. 14 runs were made, in cells of up to 60 atoms. The k-meshes have 8 to 16 points.", "The model leaves out anisotropy, which can hold a collinear order against a small gain.", "The Curie–Weiss temperature is much rougher than an ordering temperature, and can have the wrong sign where couplings compete.", "A coupling's neighbours are the number of such pairs that an atom of its first site has, on average.", "With the same couplings, quantum spins S would have mean-field and Curie–Weiss temperatures (S + 1)/S times as large as these classical ones.", "The values leave out spin–orbit coupling.", "The remaining notes are on the crystal's structure and ground state.", "The magnetic orders were compared without spin–orbit coupling, which is strong on Ru, and can change which is lowest.", "r²SCAN can choose the wrong magnetic order, or give one to a crystal that really has none."], "caution": "Some of these results are doubtful; see the notes after them.", "structure": {"cell": {"a": 12.15, "b": 13.731, "c": 13.65}, "sites": [["Ba", "4a", 0, 0, 0], ["Ru", "8d", 0.25, 0, 0.25], ["Xe", "4b", 0, 0, 0.5], ["Xe", "8c", 0, 0.25, 0.25], ["Xe", "8e", 0.25, 0.25, 0], ["F", "8h", 0, 0.3539, 0], ["F", "16m", 0, 0.1784, 0.121], ["F", "16n", 0.1232, 0, 0.1717], ["F", "16o", 0.1857, 0.1149, 0], ["F", "32p", 0.1862, 0.0961, 0.3279]], "relaxed_in": "r²SCAN", "starting_structure": "a calculated one from the Materials Project"}, "values": {"curie_temperature_K": null, "mean_field_temperature_K": null, "curie_weiss_temperature_K": -0.62, "model_keeps_the_order": false, "magnon_bandwidth_meV": null, "mean_spins_with_what_they_induce_μB": {"Ru": 3.0}, "chief_couplings": [{"pair": "Ru–Ru", "distance_Å": 6.07, "neighbours": 2, "J_meV": -0.03}, {"pair": "Ru–Ru", "distance_Å": 6.82, "neighbours": 2, "J_meV": -0.02}, {"pair": "Ru–Ru", "distance_Å": 9.14, "neighbours": 4, "J_meV": -0.01}, {"pair": "Ru–Ru", "distance_Å": 9.17, "neighbours": 4, "J_meV": -0.01}]}, "ground_state": {"method": "r²SCAN", "program": "dft", "energy_above_hull_meV_per_atom": 0, "magnetic_order": "ferromagnetic", "kind_of_order_is_decided_in_this_method": false}, "notes_on_the_results": {"notes": ["They are fitted to E = −Σ J e·e over pairs of unit vectors, so a positive J favours parallel spins. There are 6 couplings, out to 9.2 Å, which take in those of longer bonds. Of the couplings, 1 is too small to tell from none, and taken as none. The fit misses the energies by 0.00 meV per spin, where those energies span 0.13 meV per spin. One of the orders lies 0.13 meV per spin below the calculated order.", "All of one atom's couplings add up to: Ru −0.16 meV.", "Cooled in UppASD, the model ends in another collinear order, 0.13 meV per spin below this order. In that state the Ru–Ru pairs at 6.07 Å that are parallel in this order have a mean cosine of −1.00, and the Ru–Ru pairs at 9.14 Å that are parallel in this order have a mean cosine of −1.00.", "In a classical Monte Carlo (UppASD) the cooled state orders at 0.24 K, against 0.36 K in mean field. Since that state isn't the collinear order that was calculated, neither of its temperatures is given as a value. The order's stiffness depends on distant couplings, which stand in for all longer ones, so the Monte Carlo's figure is rough.", "The remaining notes are on the crystal's structure and ground state.", "The magnetic order is undecided, since the lowest states are too close to rank with confidence.", "The gap depends on the order: in r²SCAN and on the same k-points, another state, with opposed spins and no net moment, has a gap that is 0.06 eV wider.", "Without a U, the gap in r²SCAN of a compound with moments on an open d shell can be several times too narrow."]}, "run_times": {"this_property": ["r²SCAN single point, 13 runs (spin-polarised): from 16 s (30 atoms, 16 k-points) to 36 s (60 atoms, 12 k-points) on 16 vCPUs (AMD EPYC), summing to 5.4 min.", "r²SCAN single point (30 atoms, 16 k-points, spin-polarised): 35 s on 4 vCPUs (AMD EPYC).", "UppASD, classical Heisenberg Monte Carlo temperature scan with the model's ground state (2 spins and 12 couplings per cell, supercells of some thousands of spins): 17 s on 16 vCPUs (Intel Xeon).", "Together these used 93 vCPU-minutes."]}}